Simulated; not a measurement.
{"formula": "SrBi2O4", "space_group": "C2/m", "property": "vacancy", "of": {"defect": "O vacancy", "site": ["O", "4i", 0.2056, 0, 0.8501], "charge": 0}, "method": {"name": "r²SCAN+rVV10 supercell, relaxed in a fixed cell", "program": "dft", "known_error": "In 25 pure metals the vacancy's energy was 0.3 eV from the measured one on average and up to 1.1 eV off, and O's in twelve oxides 0.8 eV and up to 1.9; no alloy or metallic compound was checked, and of magnetic compounds only two oxides, whose O vacancies were 0.3 and 0.9 eV too high."}, "notes": ["It is in a supercell of 84 atoms that repeats every 12.0 Å.", "In the compound the chemical potential of O is at most its element's, and wherever it is lower, the vacancy costs less by as much.", "Only the neutral defect was calculated, though in a crystal with a gap a charged one may cost less.", "An element's sites are numbered in the order in which the structure lists them.", "The values leave out spin–orbit coupling.", "The remaining notes are on the crystal's structure and ground state.", "Without spin–orbit coupling, a wide gap in r²SCAN+rVV10 of an oxide of Bi is typically within about 10% of the measured edge of absorption.", "With spin–orbit coupling a gap in r²SCAN+rVV10 is usually too narrow, so it needn't be nearer the real one than the gap without."], "structure": {"cell": {"a": 19.22, "b": 4.328, "c": 5.991, "beta": 93.55}, "sites": [["Sr", "4i", 0.2349, 0, 0.2605], ["Bi", "4i", 0.101, 0, 0.812], ["Bi", "4i", 0.4248, 0, 0.7258], ["O", "4i", 0.0914, 0, 0.1713], ["O", "4i", 0.2056, 0, 0.8501], ["O", "4i", 0.3268, 0, 0.5764], ["O", "4i", 0.4057, 0, 0.074]], "relaxed_in": "r²SCAN+rVV10", "starting_structure": "a calculated one from the Materials Project"}, "values": {"formation_energy_with_its_atom_put_in_its_element_eV": 3.57, "the_same_with_no_atom_moved_eV": 4.08, "element_as": "O₂ molecules", "change_of_net_moment_muB": 0.0}, "ground_state": {"method": "r²SCAN+rVV10", "program": "dft", "energy_above_hull_meV_per_atom": 0, "magnetic_order": "none"}, "notes_on_the_results": {"notes": ["Of the sites that DFT relaxed, the cheapest is O2.", "Relaxing moves the nearest atom, Bi, by 0.28 Å inwards.", "The crystal's gap in r²SCAN+rVV10 is 3.07 eV, and the vacancy leaves 2.0 electrons in it, about 1.7 eV above the valence band.", "A learned potential (PET-OMat) gave DFT its first guesses, and found no other low minimum by pushing the atoms around this vacancy. From the undistorted crystal, DFT reached the same energy. Also relaxed: O4, 0.18 eV higher (its largest move is O's 0.11 Å and its highest filled level lies about 1.5 eV above the valence band); O3, 0.19 eV higher (its largest move is O's 0.45 Å, its tightest new contact is O–Sr at 3.08 Å and its highest filled level lies about 1.7 eV above the valence band); O1, 0.32 eV higher (its largest move is Bi's 0.18 Å and its highest filled level lies about 1.3 eV above the valence band)."]}, "run_times": {"this_property": ["The learned potential PET-OMat, relaxations of a supercell with a vacancy (83 atoms, 4 defect positions): 2.5 min on 16 vCPUs (AMD EPYC).", "r²SCAN+rVV10 relaxation in a fixed cell, 8 runs (6 k-points): from 7.0 min to 17 min (both of those: 83 atoms, 8 steps) on 16 vCPUs (AMD EPYC), summing to 80 min.", "r²SCAN+rVV10 single point, 21 runs: from 15 s (14 atoms, 96 k-points) to 7.9 min (83 atoms, 6 k-points, spin-polarised) on 16 vCPUs, summing to 62 min.", "r²SCAN+rVV10 single point (14 atoms, 36 k-points): 16 s on 4 vCPUs (AMD EPYC).", "Together these used 39 vCPU-hours.", "Its runs, timed or not, include those on the perfect crystal, but not any shared ones behind its element's energy."]}}